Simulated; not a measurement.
{"formula": "MgRuSn", "space_group": "Fdd2", "property": "Mössbauer parameters", "of": {"nucleus": "99Ru"}, "method": {"name": "r²SCAN", "program": "dft", "known_error": "In our tests its isomer shifts missed 11 measured ones by 0.06 mm/s on average, of a range of 1.9."}, "notes": ["The parameters are for atoms at rest. Velocities are for the γ ray of 89.4 keV. The coupling is eQVzz, for the excited level's tabulated quadrupole moment Q of +231 mb (Stone, IAEA, INDC(NDS)-0833, 2021).", "The isomer shift is against Ru metal, from the density at the nucleus by a straight line that is fitted to the measured shifts of 11 sites. Four of those are complex ions, which we calculated in salts of our own choice. We haven't compared this nucleus's calculated couplings with measured ones.", "Spin–orbit coupling is left out, which can move the gradients at and beside Sn. In our tests it moved some heavy elements' by next to nothing, and Bi's in Bi₂Se₃ by over half.", "Where the asymmetry is near 1, the signs and Vzz's axis say little."], "caution": "The crystal's structure or ground state is in some doubt; see the notes after the results.", "values": {"sites": {"Ru": {"isomer_shift_mm_per_s": -0.72, "quadrupole_coupling_mm_per_s": -0.37, "Vzz_1e21_V_per_m2": -4.76, "asymmetry": 0.88, "Vzz_axis": "along a"}}}, "structure": {"cell": {"a": 5.022, "b": 9.463, "c": 8.58}, "sites": [["Mg", "8a", 0, 0, 0], ["Ru", "8a", 0, 0, 0.3232], ["Sn", "8a", 0, 0, 0.655]], "relaxed_in": "r²SCAN", "starting_structure": "a calculated one from the Alexandria database"}, "ground_state": {"method": "r²SCAN", "program": "dft", "energy_above_hull_meV_per_atom": 41, "magnetic_order": "none"}, "notes_on_the_results": {"notes": ["By Löwdin's projections, Ru's d orbitals hold 7.81 electrons, and dxy + dx²−y² − (dxz + dyz)/2 − dz² is −0.05, with z along the axis of Vzz. These counts move charge from anions to cations, so they compare only between sites with like neighbours, and to about 0.03 electron. A positive imbalance makes Vzz more positive, but uneven p orbitals, which aren't counted, often outweigh it.", "The remaining notes are on the crystal's structure and ground state.", "The crystal lies 41 meV per atom above another structure of this formula, one from OQMD in space group P4/nmm.", "The ground state's bands, in r²SCAN, touch or overlap only slightly, and that functional can close a real gap."]}, "run_times": {"this_property": ["r²SCAN single point with electric field gradients, 2 runs (6 atoms): 14 s (2,000 k-points) and 43 s (4,000 k-points) on 16 vCPUs.", "r²SCAN single point (6 atoms, 864 k-points): 60 s on 4 vCPUs (Intel Xeon).", "Together these used 19 vCPU-minutes."]}}